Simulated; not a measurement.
{"formula": "MgB4", "space_group": "Pnma", "property": "relaxed structure and ground state", "method": {"name": "LAK", "program": "VASP 6.6.1", "in_general": "The crystal is relaxed with density functional theory in VASP, a plane-wave PAW code, using LAK, a meta-GGA functional, with spin. DFT starts from a learned potential's guess (PET-MAD or PET-OMat) where that lies near the starting structure, and from the starting structure too where the guess goes far. A few collinear magnetic orders are tried wherever a moment survives, and the relaxation keeps the starting symmetry unless such an order lowers it. All this is at 0 K, for perfectly ordered crystals, without zero-point energy, spin–orbit coupling, a Hubbard U or long-range dispersion forces. VASP gives the energies, forces and stresses, and our own optimiser moves the atoms and the cell, with the stress corrected for the finite cutoff."}, "structure": {"cell": {"a": 5.558, "b": 4.387, "c": 7.308}, "sites": [["Mg", "4c", 0.0285, 0.25, 0.1395], ["B", "4c", 0.0462, 0.25, 0.6506], ["B", "4c", 0.2185, 0.25, 0.8515], ["B", "8d", 0.1327, 0.058, 0.4385]], "relaxed_in": "LAK", "starting_structure": "a measured one from the Crystallography Open Database", "before_relaxation": {"space_group": "Pnma", "cell": {"a": 5.464, "b": 4.428, "c": 7.472}, "sites": [["Mg", "4c", 0.051, 0.25, 0.136], ["B", "4c", 0.059, 0.25, 0.646], ["B", "4c", 0.225, 0.25, 0.843], ["B", "8d", 0.13, 0.058, 0.434]]}}, "values": {"volume_Å3_per_atom": 8.91, "density_g_per_cm3": 2.52, "formation_energy_eV_per_atom": -0.147, "band_gap_eV": 0.49, "least_direct_gap_eV": 0.74, "magnetic_order": "none"}, "measured": ["Measured at an unlisted temperature: a = 5.464 Å, b = 4.428 Å and c = 7.472 Å (Comptes Rendus Hebdomadaires des Seances de l'Academie des Sciences, Serie C, Sciences Chimiques 275, 41, 1972; COD 1511477). The relaxed volume is 1.4% smaller. In the measured cell, the relaxed fractional coordinates put every atom within 0.13 Å of its measured place."], "notes_on_the_results": {"notes": ["Relaxed MgB₄: space group Pnma, 20 atoms in the primitive cell, 8.91 Å³ per atom, 2.52 g/cm³", "Neighbours: Mg has 11 B at 2.35 to 2.74 Å [2 more B at 3.03 Å]. B1 has 6 B at 1.75 to 1.83 Å and 2 Mg at 2.71 Å. B2 has 4 B (2 at 1.71, 1 at 1.75 and 1 at 1.82 Å) and 3 Mg (1 at 2.35 and 2 at 2.59 Å). B3 has 5 B at 1.68 to 1.83 Å and 3 Mg (1 at 2.41, 1 at 2.42 and 1 at 2.74 Å). The shortest Mg–Mg distance is 3.01 Å.", "Formation energy: −0.147 eV per atom, from hcp Mg (space group P6_3/mmc) and α-rhombohedral B (space group R-3m).", "Magnetism: no moments survive from a start with parallel spins.", "Band gap (LAK): 0.49 eV, indirect, from Γ to a point near k = (0.32, 0, 0.45). The least direct gap is 0.74 eV, at Γ. Here k is in the reciprocal axes of the conventional cell."]}, "run_times": {"this_calculation": ["VASP, LAK single point, 2 runs (20 atoms): 2.1 min (120 k-points) and 2.4 min (36 k-points, spin-polarised, light settings) on 4 vCPUs (AMD EPYC).", "The learned potential PET-OMat, finite-difference Hessian to precondition DFT's relaxation (20 atoms): 11 s on 4 vCPUs (Intel Xeon).", "VASP, LAK relaxation (20 atoms, 72 k-points, 5 steps): 2.5 min on 16 vCPUs (AMD EPYC).", "VASP, LAK single point with band energies (20 atoms, 120 k-points, bands at 191 k-points): 4.0 min on 16 vCPUs (AMD EPYC).", "Together these used 2.0 vCPU-hours."]}}